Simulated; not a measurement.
{"formula": "SrTe2F10", "space_group": "C2/c", "property": "point defect", "of": {"defect": "Te on Sr's site"}, "method": {"name": "r²SCAN+rVV10 supercell at one k-point, searched from several starting structures in PBEsol, corrected for its size, and set against HSE06's band edges", "program": "VASP 6.6.1, with our DFT code for the band edges and the permittivity, and pydefect 0.10.1 for the correction"}, "notes": ["Charges from +4 to −4 were calculated, in a supercell of 78 atoms whose images lie 9.8 Å apart. There, at one mean-value k-point, away from Γ, VASP relaxed 34 defect structures with PBEsol, and then, with r²SCAN+rVV10, the best at each charge that the defect held. A relaxation stops, often at its first step in the second functional, once it is predicted to gain under 4 meV more in the first or 8 meV in the second, and that gain is counted. One that runs out of steps may have up to 50 meV left. The size correction (after Kumagai and Oba) uses a static permittivity of 7.6 to 13.2 by axis.", "Only the nearest neighbours are listed, so longer bonds may be left out.", "The remaining notes are on the crystal's structure and ground state.", "The gap of a halide in r²SCAN+rVV10 is typically 25 to 35% too narrow, by our tests."], "caution": "Some of these results are doubtful; see the notes after them.", "values": {"stable_charges": null, "transition_levels": null, "formation_energy_with_fermi_level_at_valence_band_top_eV": null, "formation_energy_with_fermi_level_in_mid_gap_eV": null}, "structure": {"cell": {"a": 16.938, "b": 4.642, "c": 9.758, "beta": 110.91}, "sites": [["Sr", "4e", 0, 0.0509, 0.25], ["Te", "8f", 0.1578, 0.4648, 0.5598], ["F", "8f", 0.0587, 0.251, 0.5502], ["F", "8f", 0.0692, 0.4181, 0.8636], ["F", "8f", 0.1055, 0.2657, 0.1567], ["F", "8f", 0.1653, 0.1006, 0.4532], ["F", "8f", 0.2019, 0.2629, 0.7459]], "relaxed_in": "r²SCAN+rVV10", "starting_structure": "a calculated one from the Open Quantum Materials Database"}, "ground_state": {"method": "r²SCAN+rVV10", "program": "our DFT code", "energy_above_hull_meV_per_atom": 0, "magnetic_order": "none"}, "notes_on_the_results": {"notes": ["The band edges are HSE06's, by our DFT code, 6.6 eV apart. Aligned by the mean electrostatic potential, HSE06's valence-band top lies 0.64 eV below r²SCAN+rVV10's, and its conduction-band bottom 0.41 eV above r²SCAN+rVV10's, whose gap is 5.51 eV with the supercell's settings. These values leave out spin–orbit coupling, which narrows the ground state's gap by 0.10 eV. Unless it is said below, a deep level stays put while those edges move, so its depth changes by that edge's shift.", "The defect's levels aren't settled, since at a charge of +4, −3 and −4 the whole cell rearranged. Started from the same rearrangement, the perfect supercell gains nothing that matters in PBEsol, so the rearrangement is the defect's own, and reaches too far for this cell.", "The study goes on without counting those runs of the defect, so none of the numbers below is settled. That leaves no calculated state at a charge of −3 and −4, though one there may be stable. It may lie far lower, so any formation energy below may be far too high, and any charge beyond those that were calculated is a guess. As the Fermi level rises through the gap, the defect's charge goes from +2 to +1, then 0, then −1, then −2. (+2/+1) lies 3.14 eV above the valence-band top and 3.42 eV below the conduction-band bottom. (+1/0) lies 3.49 eV above the valence-band top and 3.06 eV below the conduction-band bottom. (0/−1) lies 3.95 eV above the valence-band top and 2.60 eV below the conduction-band bottom. (−1/−2) lies 4.34 eV above the valence-band top and 2.21 eV below the conduction-band bottom.", "At a charge of +2, it has 6 F at 1.88 to 2.97 Å, where Sr had 12 F at 2.49 to 2.89 Å (of which 6 F are now 2.87 to 3.41 Å away), and lies 0.5 Å off the site, and 3 F atoms have moved 0.6 to 0.8 Å towards the defect's site. At a charge of +1, with one unpaired electron and 76% of the atoms' spin on one Te, it has 6 F at 1.90 to 2.85 Å, where Sr had 12 F at 2.49 to 2.89 Å (of which 6 F are now 2.70 to 3.32 Å away), and lies 0.4 Å off the site, and 2 F atoms have moved 0.7 to 0.9 Å towards the defect's site. At a charge of 0, it has 5 F at 2.07 to 2.61 Å, where Sr had 12 F at 2.49 to 2.89 Å (of which 7 F are now 3.02 to 3.32 Å away), and lies 0.3 Å off the site, and 4 F atoms have moved 0.5 to 0.7 Å off their sites. At a charge of −1, with one unpaired electron and 77% of the atoms' spin on one Te, it has 5 F at 2.16 to 2.95 Å, where Sr had 12 F at 2.49 to 2.89 Å (of which 7 F are now 3.00 to 3.36 Å away), and lies 0.6 Å off the site, and 2 F atoms have moved 0.6 to 0.8 Å away from the defect's site. At a charge of −2, it has 3 F at 2.23 to 2.94 Å, where Sr had 12 F at 2.49 to 2.89 Å (of which 9 F are now 3.08 to 3.48 Å away), and lies 0.7 Å off the site, and one F atom has moved 1.0 Å away from the defect's site.", "Formation energy, not settled: 2.16 eV with the Fermi level in mid-gap (−4.26 eV at the valence-band top and −2.44 eV at the conduction-band bottom), under the conditions of growth that favour the defect most, with chemical potentials, counted from the elements at 0 K, of 0.00 eV for Te and −7.65 eV for Sr, in equilibrium with elemental Te and solid TeF₄ from the Materials Project. Under the conditions that favour it least, it costs 2.43 eV more. Where the energy is below zero, the defect would form until it had moved the Fermi level.", "At a charge of +2 the defect can capture an electron from the conduction-band bottom, which frees 3.42 eV. Its luminescence isn't settled, since its levels aren't, so these numbers are only for information. The atoms then move, by 10.1 amu^½ Å in mass-weighted distance, and give 2.34 eV to phonons, so the emission peaks at 1.08 eV. Of that relaxation, 0.37 eV is the correction for the cell's size, mostly for the ions' polarisation beyond it. The motion and its forces are only those within the cell. By the forces that set off that motion, the phonons' mean energy is 23 meV, and so the Huang–Rhys factor is 100. That makes the band 0.55 eV wide at half its height in the cold, and 0.85 eV at 300 K. The two states' parabolas cross 0.12 eV up, which is the classical barrier to capture without light. Any error in HSE06's gap passes into these energies.", "At a charge of +4, +2, −3 and −4 at least one starting structure didn't settle, or rearranged the whole cell, and is left out.", "These further numbers aren't settled. States at a charge of +4, −3 and −4 aren't counted, since the whole cell rearranged. If they are counted, then by r²SCAN+rVV10's own states, at +4, +2, +1, 0, −1, −2, −3 and −4, (+4/+2) lies 1.71 eV above the valence-band top, (−1/−3) lies 2.25 eV below the conduction-band bottom and (−3/−4) lies 2.14 eV below the conduction-band bottom."], "on_the_method": {"known_error": "This sort of defect wasn't checked systematically, but donors' levels deeper than 0.1 eV were 0.4 eV from measured ones on average, and anion vacancies' 0.6 eV; formation energies were 0.5 eV off for Schottky and Frenkel pairs, nearly all in halides, and a like calculation of neutral oxygen vacancies was 0.8 eV off."}}, "run_times": {"this_property": ["Our DFT code, r²SCAN single point (26 atoms, 36 k-points): 19 s on 4 vCPUs (AMD EPYC).", "Our DFT code, r²SCAN single point (26 atoms, 108 k-points): 11 s on 16 vCPUs (AMD EPYC).", "Our DFT code, r²SCAN single point with band energies, 3 runs (26 atoms, 36 k-points): from 8 s (bands at 15 k-points) to 17 s (bands at 33 k-points) on 16 vCPUs (AMD EPYC), summing to 38 s.", "Our DFT code, HSE06 single point with band energies (26 atoms, 16 k-points, bands at 4 k-points): 89 s on 16 vCPUs (AMD EPYC).", "Our DFT code, r²SCAN single point with band energies (26 atoms, 60 k-points, bands at 4 k-points): 8 s on 16 vCPUs (AMD EPYC).", "Our DFT code, r²SCAN DFPT Γ-point phonons, permittivity and Born charges with their ground state (26 atoms, 36 k-points, further k-points of its own for the field's response): 61 s on 16 vCPUs (AMD EPYC).", "pydefect, finite-size charge corrections, 41 runs: 2 to 4 s each on 4 vCPUs, summing to 1.7 min.", "Its runs, timed or not, include those on the perfect crystal, and any on an element, but not those behind its hull of competing phases."]}}